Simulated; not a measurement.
{"formula": "Nb2Fe3Pt", "space_group": "P6_3/mmc", "property": "electric field gradients and quadrupole couplings", "method": {"name": "r²SCAN", "program": "dft", "known_error": "These runs use the DFT code's usual PAW data, as the ground state did."}, "notes": ["The gradients are for atoms at rest. Vzz is the tensor's principal value of largest size. A coupling is the size of eQVzz/h, for the isotope's tabulated quadrupole moment Q (Stone, IAEA, INDC(NDS)-0833, 2021).", "Spin–orbit coupling is left out, which can move the gradients at and beside Pt. In our tests it moved some heavy elements' by next to nothing, and Bi's in Bi₂Se₃ by over half.", "We haven't compared a gradient at Pt with measurement, so the known error doesn't cover it.", "The gradients are those of the magnetic state, whose order, uneven filling of the orbitals or slight distortion can give a site a gradient or an asymmetry that the structure's symmetry forbids. Where it makes a site's atoms differ, the largest is given. An NQR line leaves out the hyperfine field of that order, which would split it.", "The remaining notes are on the crystal's structure and ground state.", "r²SCAN puts the magnetic metals Cr, Fe and Co too low in energy beside many of their compounds, so one that has been made can seem unstable, most of all where that element is among its competing phases.", "r²SCAN can give a metal moments that are too large, or that the real one lacks, and can choose the wrong order."], "caution": "Some of these results are doubtful; see the notes after them.", "structure": {"cell": {"a": 4.934, "c": 8.23}, "sites": [["Nb", "4f", "1/3", "2/3", 0.0569], ["Fe", "6h", 0.8258, 0.6516, 0.25], ["Pt", "2a", 0, 0, 0]], "relaxed_in": "r²SCAN", "starting_structure": "a calculated one from the Alexandria database"}, "values": {"sites": {"Nb": {"Vzz_1e21_V_per_m2": 3.19, "asymmetry": 0.0, "isotope": "93Nb", "quadrupole_coupling_size_MHz": 24.7, "highest_NQR_line_MHz": 4.11}, "Fe": {"Vzz_1e21_V_per_m2": -3.63, "asymmetry": 0.96}, "Pt": {"Vzz_1e21_V_per_m2": 4.15, "asymmetry": 0.0, "Vzz_axis": "along c"}}}, "ground_state": {"method": "r²SCAN", "program": "dft", "energy_above_hull_meV_per_atom": 74, "magnetic_order": "antiferromagnetic"}, "notes_on_the_results": {"notes": ["By Löwdin's projections in the DFT code, Pt's d orbitals hold 8.86 electrons, and dxy + dx²−y² − (dxz + dyz)/2 − dz² is −0.01, with z along the axis of Vzz. These counts move charge from anions to cations, so they compare only between sites with like neighbours, and to about 0.03 electron. A positive imbalance makes Vzz more positive, but uneven p orbitals, which aren't counted, often outweigh it.", "The gradient at Pt is what is left of large parts that cancel.", "At Nb and Fe, a coarser mesh of k-points may change the gradient by up to a quarter, or by 0.04 × 10²¹ V/m² where it is small.", "Where the asymmetry is near 1, Vzz's sign and axis say little."]}, "run_times": {"this_property": ["r²SCAN single point with electric field gradients (12 atoms, 1,352 k-points, spin-polarised): 3.1 min on 4 vCPUs (Intel Xeon).", "r²SCAN single point with electric field gradients on a coarser k-mesh as a check (12 atoms, 600 k-points, spin-polarised): 5.2 min on 4 vCPUs (Intel Xeon).", "r²SCAN single point (12 atoms, 600 k-points, spin-polarised): 40 s on 16 vCPUs (AMD EPYC).", "Together these used 44 vCPU-minutes."]}}